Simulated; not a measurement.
{"formula": "Ag2CrF6", "space_group": "P-1", "property": "plasma frequency and Fermi velocity", "method": {"name": "r²SCAN+U (U = 1 eV on Cr)", "program": "The DFT code and BoltzTraP2 26.3.1", "known_error": "In our tests on 28 metals, its plasma frequencies missed the measured ones by 13% in the median and were mostly too high, most of all in the magnets Fe and FeSn, at 1.7 and 2.6 times the measured."}, "notes": ["BoltzTraP2 interpolated the bands from 2528 irreducible k-points. The sums over the Fermi surface are at 300 K, without spin–orbit coupling. The plasma frequency is Drude's, unscreened. All electrons are taken to have one mean free path λ, which isn't calculated. Correlations that make electrons heavier are left out.", "These figures depend on the U, and this method can leave a real Mott insulator metallic.", "These are the figures of the magnetic order that is given, and can change much with that order.", "The remaining notes are on the crystal's structure and ground state.", "r²SCAN+U can choose the wrong magnetic order, or give one to a crystal that really has none.", "With a U, an order of the d orbitals can distort a crystal far more than it really does."], "caution": "Some of these results are doubtful; see the notes after them.", "structure": {"cell": {"a": 4.797, "b": 4.957, "c": 5.663, "alpha": 108.83, "beta": 105.2, "gamma": 94.33}, "sites": [["Ag", "2i", 0.3634, 0.3655, 0.6413], ["Cr", "1a", 0, 0, 0], ["F", "2i", 0.1062, 0.7606, 0.7243], ["F", "2i", 0.2471, 0.3113, 0.0097], ["F", "2i", 0.2963, 0.9447, 0.2527]], "relaxed_in": "r²SCAN+U (U = 1 eV on Cr)", "starting_structure": "a calculated one, made by putting other elements into a structure from the Materials Project or the Crystallography Open Database and relaxing it with the learned potential PET-OMat"}, "values": {"plasma_frequency_eV": 0.22, "rms_fermi_velocity_1e5_m_per_s": 0.76, "resistivity_times_mean_free_path_1e-16_ohm_m2": 870, "lowest_plasma_frequency_eV": 0.12, "highest_plasma_frequency_eV": 0.31, "resistivity_times_mean_free_path_along_best_axis_1e-16_ohm_m2": 466, "resistivity_times_mean_free_path_along_worst_axis_1e-16_ohm_m2": null, "spin_polarisation_of_current_percent": 100}, "ground_state": {"method": "r²SCAN+U", "program": "dft", "energy_above_hull_meV_per_atom": 19, "magnetic_order": "ferromagnetic", "kind_of_order_is_decided_in_this_method": false}, "notes_on_the_results": {"notes": ["The plasma frequency is 0.31 eV at 15° from [111], 0.17 at 15° from [01−1] and 0.12 at 21° from [1−10], with a root mean square of 0.22.", "The resistivity times λ is 466 × 10⁻¹⁶ Ω m² at 14° from [111], 1200 at 13° from [01−1] and 2200 at 22° from [1−10], with a harmonic mean of 870. A product of over 999 isn't given as a value, since it is only rough, and the k-mesh's noise can make it far too low.", "The mean plasma frequency is 0.22 eV for the majority spin and 0.00 eV for the minority spin, which add in squares. In these sums the two spins have 0.04 and 0.00 states per eV and atom. With one relaxation time, the current's spin polarisation is 100%, in favour of the majority spin.", "A plasma frequency under 0.2 eV may be mostly the k-mesh's noise.", "In this method it has few carriers, whose number rests on a slight overlap of the bands, so these figures are only rough.", "The remaining notes are on the crystal's structure and ground state.", "The crystal's relaxation began in space group P-31m with 9 atoms in the primitive cell, and didn't keep that symmetry.", "The magnetic order is undecided, since the lowest states are too close to rank with confidence.", "The crystal comes out as a metal with its U, which suits insulators: a U favours moments, and an order of charges or orbitals that would open a gap can be missed."]}, "run_times": {"this_property": ["r²SCAN+U single point with band energies, 9 runs (9 atoms, 720 k-points, spin-polarised): from 37 s (bands at 456 k-points) to 46 s (bands at 632 k-points) on 16 vCPUs (AMD EPYC), summing to 6.3 min.", "BoltzTraP2, band interpolation and Boltzmann transport, 3 runs (9 atoms, 8 bands): from 7 s (352 irreducible k-points) to 31 s (2,528 irreducible k-points) on 4 vCPUs (AMD EPYC), summing to 46 s.", "Together these used 1.7 vCPU-hours."]}}